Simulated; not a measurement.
{"formula": "Ba3Pd3Sn2", "space_group": "Pnma", "property": "Mössbauer parameters", "of": {"nucleus": "119Sn"}, "method": {"name": "r²SCAN", "program": "dft", "known_error": "In our tests its isomer shifts missed 27 measured ones by 0.12 mm/s on average, and its splittings were typically a quarter off, and too large for tin(II)."}, "notes": ["The parameters are for atoms at rest. Velocities are for the γ ray of 23.87 keV. The splitting has the sign of eQVzz, for the excited level's tabulated quadrupole moment Q of −132 mb (Stone, IAEA, INDC(NDS)-0833, 2021).", "The isomer shift is against CaSnO₃ or SnO₂, from the density at the nucleus by a straight line that is fitted to the measured shifts of 27 sites. How well it ranks similar crystals hasn't been tested.", "Spin–orbit coupling is left out, which can move the gradients at and beside Sn. In our tests it moved some heavy elements' by next to nothing, and Bi's in Bi₂Se₃ by over half."], "values": {"sites": {"Sn": {"isomer_shift_mm_per_s": 1.84, "quadrupole_splitting_mm_per_s": 0.73, "Vzz_1e21_V_per_m2": -8.16, "asymmetry": 0.69, "Vzz_axis": "towards a neighbouring Pd"}}}, "structure": {"cell": {"a": 8.649, "b": 16.049, "c": 6.941}, "sites": [["Ba", "4c", 0.1246, 0.25, 0.1211], ["Ba", "8d", 0.0158, 0.6041, 0.3498], ["Pd", "4c", 0.2858, 0.25, 0.5323], ["Pd", "8d", 0.1268, 0.0411, 0.1034], ["Sn", "8d", 0.1706, 0.5899, 0.8673]], "relaxed_in": "r²SCAN", "starting_structure": "a calculated one from the Alexandria database"}, "ground_state": {"method": "r²SCAN", "program": "dft", "energy_above_hull_meV_per_atom": 26, "magnetic_order": "none"}, "notes_on_the_results": {"notes": ["By Löwdin's projections, Sn's valence shell holds 1.37 s and 2.91 p electrons, of which the p orbital along the axis of Vzz holds 1.02 electrons, and the two across it 0.95 each on average. These counts move charge from anions to cations, so they compare only between sites with like neighbours, and to about 0.03 electron. In our tests an imbalance of under 0.2 electron followed the gradient poorly. In a few test crystals an s electron was worth about +3.6 mm/s of shift, and a p electron −0.4."]}, "run_times": {"this_property": ["r²SCAN single point with electric field gradients, 2 runs (32 atoms): 53 s (60 k-points) and 1.9 min (120 k-points) on 16 vCPUs (Intel Xeon).", "r²SCAN single point (32 atoms, 108 k-points): 43 s on 16 vCPUs (AMD EPYC).", "Together these used 56 vCPU-minutes."]}}